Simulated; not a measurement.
{"formula": "Rb3HfS3", "space_group": "C2/m", "property": "spin–orbit splittings at the band edges", "method": {"name": "r²SCAN with spin–orbit coupling", "program": "dft", "known_error": "In our tests on 11 semiconductors with no atom heavier than tellurium, r²SCAN's split-off energies were typically 5% under the measured ones (in Carrier and Wei, arXiv:cond-mat/0403409), while its gaps are usually too narrow, and its spin splittings have had only one test against measurement (Sakano et al., arXiv:1205.3005)."}, "notes": ["The bands, and so the gap, were made self-consistent with spin–orbit coupling, with no atom moved.", "The crystal has an inversion, which with time reversal keeps every level twofold, so no band's spins are split.", "Coordinates of k are in the reciprocal axes of the conventional cell."], "caution": "The crystal's structure or ground state is in some doubt; see the notes after the results.", "values": {"r²SCAN_gap_without_the_coupling_eV": 0.55, "r²SCAN_gap_with_the_coupling_eV": 0.55, "valence_top_at": "zone-boundary point k = (0.5, 0.5, 0)", "conduction_bottom_at": "Γ", "valence_spin_splitting_meV": 0, "valence_spin_splitting_coefficient_α_eV_Å": 0, "conduction_spin_splitting_meV": 0, "conduction_spin_splitting_coefficient_α_eV_Å": 0}, "structure": {"cell": {"a": 8.959, "b": 13.272, "c": 7.886, "beta": 102.1}, "sites": [["Rb", "4g", 0, 0.1722, 0], ["Rb", "4h", 0, 0.2656, 0.5], ["Rb", "4i", 0.3857, 0, 0.1535], ["Hf", "4i", 0.1703, 0, 0.6402], ["S", "4i", 0.0939, 0, 0.3177], ["S", "8j", 0.2063, 0.3531, 0.2227]], "relaxed_in": "r²SCAN+rVV10", "starting_structure": "a guess, made by putting other elements into a known structure and scaling its cell"}, "ground_state": {"method": "r²SCAN+rVV10", "program": "dft", "energy_above_hull_meV_per_atom": 56, "magnetic_order": "none"}, "notes_on_the_results": {"notes": ["Without the coupling, neither edge is a threefold level that lies clear of the other bands, so no split-off energy is given.", "The remaining notes are on the crystal's structure and ground state.", "At its size, the gap in r²SCAN+rVV10 is typically 20 to 40% too narrow, by our tests, and can be under half the real one."]}, "run_times": {"this_property": ["r²SCAN single point (14 atoms, 3×3×3 k-mesh): 16 s on 4 vCPUs (Intel Xeon).", "r²SCAN single point (14 atoms, 96 k-points): 4 s on 16 vCPUs (AMD EPYC).", "r²SCAN single point with band energies, 3 runs (14 atoms, 60 k-points): from 5 s (bands at 38 k-points) to 26 s (bands at 98 k-points) on 16 vCPUs, summing to 41 s.", "r²SCAN+SOC single point with band energies (14 atoms, 36 k-points, with a search for the band edges over many further k-points): 11 s on 16 vCPUs (AMD EPYC).", "Together these used 16 vCPU-minutes."]}}